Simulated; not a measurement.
{"material": "Pm-3n V₃Sb(100) on I4/mcm Mo₅Si₃(100)", "family": "joints between two conductors", "design": {"substrate": "Mo5Si3", "film": "V3Sb", "fit": 1}, "method": "One abrupt interface between two stoichiometric slabs in vacuum, at 0 K, with the film strained to the substrate. Indices are on the axes of each space group's standard setting. Each crystal was relaxed beforehand in r²SCAN+rVV10 in VASP. The learned potential PET-MAD ranked its faces and endings, and with D3 chose the arrangement, and but for magnetic metals and some other magnets set the film's thinning and inner displacements and each slab's far face, which DFT holds as they are. r²SCAN+rVV10 in our DFT code (PAW, 480 eV, dipole correction) relaxed up to 6 Å on each side of the interface, and the same atoms of each slab alone, for up to three pairs of endings. The values are those of the pair with the highest work of separation less the cost of its two cuts, which is the potential's less what the bare slabs gain in DFT.", "check_against_measurements": {"summary": "The works were compared with published values for 30 pairs. The 6 pairs of solid elements, whose values rest on estimated surface energies, were 0.27 J/m² off (root mean square), but the 24 of a metal on a carbide, nitride or boride, mostly measured as liquid drops and then raised by 28% (the median by which the solid metals' calculated surface energies exceed their liquids' measured surface tensions), were 1.3 J/m² too high on average, and their differences hardly beat predicting none (1.15 against 1.26 J/m²). The work functions of 41 faces, nearly all of elements, were 0.31 eV off, and 0.11 eV too low on average. Works between other compounds, and the distance, are unchecked. About a fifth of the library was added after this comparison: most of its magnets, ordered alloys and semimetals, every crystal of over 24 atoms, and those with Pr, Nd or a noble gas.", "properties": {"work of separation": {"bar": "missed, with an error in a change of 1.18 J/m², against a bar of 0.45 and 1.44 for predicting no change", "least_change_taken_as_resolved": "1.45 J/m²"}, "contact potential": {"bar": "missed, with an error in a change of 0.41 eV, against a bar of 0.30 and 0.82 for predicting no change", "least_change_taken_as_resolved": "0.45 eV"}}}, "warnings": ["Nothing tests how far the two crystals would react in time, or whether this interface could be grown. Other faces, endings or oxygen contents can give very different values."], "caution": "Some of these results are doubtful; see the notes after them.", "substrate": {"formula": "Mo5Si3", "space_group": "I4/mcm", "lattice_lengths_A": [9.634, 9.634, 4.892], "face": "(100)", "cells_in_the_ending": 1, "outer_planes_before_relaxing": "Si₂, Mo₂ at 0.5 Å, Mo₂ at 1.0 Å, Si₂ at 1.6 Å", "on_the_relaxed_bare_face": "each element's outermost atom lies at a depth of 0.0 Å for Si and 0.7 Å for Mo", "bare_work_function_eV": 4.6}, "film": {"formula": "V3Sb", "space_group": "Pm-3n", "lattice_lengths_A": [4.899, 4.899, 4.899], "face": "(100)", "cells_in_the_ending": 1, "outer_planes_before_relaxing": "V, V₂Sb at 1.2 Å, V at 2.4 Å", "on_the_relaxed_bare_face": "each element's outermost atom lies at a depth of 0.0 Å for V and 1.0 Å for Sb", "note": "The lattice lengths are the unstrained crystal's, and the bare levels the strained film's.", "bare_work_function_eV": 3.71}, "fit": "2 cells of V₃Sb(100) on 1 of Mo₅Si₃(100), with [010] along [001], in 47.1 Å² and 88 atoms; the film is strained by −0.1% and −1.7% in the plane and +0.6% along its normal", "values": {"work_of_separation_J_per_m2": 4.21, "shortest_distance_across_A": 2.34, "contact_potential_eV": -0.9}, "standard_errors": {"work_of_separation_J_per_m2": 0.04, "contact_potential_eV": 0.14, "shortest_distance_across_A": 0.03}, "definitions": {"work_of_separation_J_per_m2": "The energy to part the interface into two relaxed slabs, with the film still strained.", "shortest_distance_across_A": "The shortest distance between an atom of the substrate and one of the film.", "contact_potential_eV": "The film's work function less the substrate's, on the bare faces that join.", "standard_errors": "Rough allowances for tied endings, a field in a slab, charge in r²SCAN's bands or a semimetal's gap on the k-mesh. They aren't statistical, and leave out the method's own error."}, "search": ["the learned potential PET-MAD, with D3's dispersion, relaxed 48 placings of 6 pairs of endings, and has a work of separation of 4.38 J/m² for this one", "Mo₅Si₃ ends, before relaxing and in one cell of its face, in Si₂, Mo₂ at 0.5 Å, Mo₂ at 1.0 Å, Si₂ at 1.6 Å", "V₃Sb ends, before relaxing and in one cell of its face, in V, V₂Sb at 1.2 Å, V at 2.4 Å"], "other_endings": ["in the same DFT with Mo₅Si₃ ending in Mo₂, Mo₂Si₂ at 0.7 Å, Mo₂ at 1.5 Å, Si₂ at 2.4 Å, which ranks 0.07 J/m² behind: contact potential −0.62 eV and work of separation 4.12 J/m², with a bare work function of 4.33 eV for Mo₅Si₃ and V–Si nearest across (its joined cell's furthest atom, of V, moved 0.99 Å)", "in the same DFT with Mo₅Si₃ ending in Mo₂, Mo₂Si₂ at 0.7 Å, Mo₂ at 1.5 Å, Si₂ at 2.4 Å and V₃Sb ending in V₂Sb, V at 1.2 Å, V₂Sb at 2.4 Å, which ranks 0.46 J/m² behind: contact potential −0.21 eV and work of separation 3.67 J/m², with a bare work function of 4.33 eV for Mo₅Si₃, a bare work function of 4.12 eV for V₃Sb and V–Mo nearest across (its joined cell's furthest atom, of Mo, moved 0.31 Å)", "another pair of endings ties with the first, in this ranking or in the potential's alone, so its values could have come first"], "bonding": "shortest distance across 2.34 Å (V–Si, the film's atom first); contacts within 1.17 times their covalent radii and 0.7 Å of both atoms' shortest: V–Si 19.1 per nm² at 2.34–2.92 Å, V–Mo 29.7 per nm² at 2.36–3.17 Å, Sb–Si 2.1 per nm² at 2.59 Å, Sb–Mo 2.1 per nm² at 2.97 Å", "structure": {"cell_A": [[4.892, 0.0, 0.0], [0.0, 9.634, 0.0], [0.0, 0.0, 38.4]], "symbols": "Mo Mo Mo Mo Si Si Mo Mo Si Si Mo Mo Mo Mo Si Si Mo Mo Mo Mo Si Si Mo Mo Si Si Mo Mo Mo Mo Si Si Mo Mo Mo Mo Si Si Mo Mo Si Si Mo Mo Mo Mo Si Si V V Sb V V V Sb V V V Sb V V V Sb V V V Sb V V V Sb V V V Sb V V V Sb V V V Sb V V V Sb V", "substrate_atoms": 48, "positions_from_the_learned_potential_A": [[2.46, 2.57, 6.54], [0.02, 7.06, 6.54], [1.23, 0.0, 7.17], [3.67, 9.63, 7.17], [1.23, 4.81, 6.81], [3.67, 4.82, 6.82], [2.45, 6.98, 7.7], [0.01, 2.65, 7.7], [2.45, 1.61, 8.74], [4.89, 8.02, 8.73], [2.45, 4.14, 9.1], [0.0, 5.49, 9.1], [0.0, 0.75, 9.7], [2.45, 8.89, 9.7], [0.0, 3.2, 10.19], [2.45, 6.43, 10.19], [4.89, 7.47, 11.12], [2.45, 2.17, 11.12], [3.67, 4.82, 11.83], [1.22, 4.82, 11.83], [3.67, 0.0, 11.83], [1.22, 0.0, 11.83], [0.0, 2.16, 12.57], [2.45, 7.48, 12.57], [0.0, 6.43, 13.44], [2.45, 3.21, 13.44], [0.0, 8.89, 13.98], [2.45, 0.74, 13.98], [2.45, 5.56, 14.49], [4.89, 4.08, 14.49], [2.45, 7.99, 15.05], [4.86, 1.62, 14.99], [2.44, 2.68, 15.88], [0.01, 6.95, 15.85], [1.21, 0.03, 16.57], [3.65, 9.63, 16.61], [1.23, 4.83, 16.67], [3.67, 4.82, 16.66], [2.49, 6.95, 17.48], [4.89, 2.66, 17.31], [2.45, 1.61, 18.18], [0.09, 8.0, 18.08], [2.45, 3.98, 18.82], [4.87, 5.58, 18.81], [4.82, 0.67, 19.35], [2.22, 9.01, 19.33], [0.01, 3.27, 19.7], [2.29, 6.16, 20.01], [3.74, 9.25, 31.45], [1.4, 9.25, 31.45], [0.12, 6.84, 31.86], [2.57, 6.85, 30.5], [0.12, 8.04, 29.26], [0.13, 5.66, 29.25], [2.57, 9.26, 29.11], [2.57, 6.85, 27.96], [3.78, 9.26, 26.74], [1.36, 9.26, 26.74], [0.13, 6.85, 26.74], [2.58, 6.83, 25.5], [0.1, 8.09, 24.39], [0.11, 5.59, 24.4], [2.54, 9.25, 24.31], [2.73, 6.89, 22.94], [3.74, 9.32, 21.93], [1.35, 9.24, 21.81], [0.33, 6.77, 22.11], [4.02, 7.78, 20.2], [3.74, 4.43, 31.45], [1.4, 4.44, 31.45], [0.12, 2.03, 31.86], [2.57, 2.03, 30.5], [0.12, 3.22, 29.26], [0.13, 0.84, 29.25], [2.57, 4.44, 29.11], [2.57, 2.03, 27.96], [3.78, 4.44, 26.74], [1.36, 4.44, 26.74], [0.13, 2.03, 26.74], [2.57, 2.05, 25.52], [0.12, 3.25, 24.33], [0.11, 0.81, 24.34], [2.57, 4.45, 24.19], [2.55, 2.02, 23.02], [3.72, 4.54, 21.56], [1.38, 4.39, 21.6], [0.11, 2.0, 21.94], [2.56, 1.95, 20.56]], "relaxed_positions_A": [[2.46, 2.57, 6.54], [0.02, 7.06, 6.54], [1.23, 0.0, 7.17], [3.67, 9.63, 7.17], [1.23, 4.81, 6.81], [3.67, 4.82, 6.82], [2.45, 6.98, 7.7], [0.01, 2.65, 7.7], [2.45, 1.61, 8.74], [4.89, 8.02, 8.73], [2.45, 4.14, 9.1], [0.0, 5.49, 9.1], [0.0, 0.75, 9.7], [2.45, 8.89, 9.7], [0.0, 3.2, 10.19], [2.45, 6.43, 10.19], [4.89, 7.47, 11.12], [2.45, 2.17, 11.12], [3.67, 4.82, 11.83], [1.22, 4.82, 11.83], [3.67, 0.0, 11.83], [1.22, 0.0, 11.83], [0.0, 2.16, 12.57], [2.45, 7.48, 12.57], [0.0, 6.43, 13.44], [2.45, 3.21, 13.44], [0.0, 8.89, 13.98], [2.45, 0.74, 13.98], [2.45, 5.56, 14.49], [4.89, 4.08, 14.49], [2.43, 8.0, 15.05], [4.86, 1.62, 15.01], [2.45, 2.69, 15.89], [0.02, 6.94, 15.87], [1.21, 0.04, 16.6], [3.65, 9.62, 16.62], [1.25, 4.83, 16.68], [3.69, 4.82, 16.67], [2.5, 6.97, 17.43], [4.91, 2.64, 17.31], [2.47, 1.57, 18.21], [0.08, 8.02, 18.1], [2.48, 3.97, 18.79], [4.9, 5.6, 18.82], [4.82, 0.68, 19.38], [2.22, 8.96, 19.38], [0.04, 3.27, 19.71], [2.31, 6.16, 19.99], [3.7, 9.26, 31.55], [1.36, 9.27, 31.55], [0.08, 6.86, 31.95], [2.53, 6.86, 30.6], [0.08, 8.05, 29.35], [0.08, 5.67, 29.35], [2.53, 9.27, 29.2], [2.53, 6.86, 28.05], [3.74, 9.27, 26.84], [1.32, 9.27, 26.84], [0.09, 6.86, 26.84], [2.54, 6.84, 25.58], [0.05, 8.09, 24.48], [0.07, 5.64, 24.48], [2.5, 9.27, 24.39], [2.73, 6.9, 22.99], [3.68, 9.35, 21.96], [1.3, 9.32, 21.88], [0.33, 6.82, 22.19], [4.06, 7.76, 20.23], [3.7, 4.45, 31.55], [1.36, 4.45, 31.55], [0.08, 2.04, 31.95], [2.53, 2.05, 30.6], [0.08, 3.23, 29.35], [0.08, 0.85, 29.35], [2.53, 4.45, 29.2], [2.53, 2.04, 28.05], [3.74, 4.45, 26.84], [1.32, 4.45, 26.84], [0.09, 2.04, 26.84], [2.53, 2.08, 25.6], [0.09, 3.26, 24.41], [0.08, 0.85, 24.4], [2.53, 4.47, 24.25], [2.48, 2.03, 23.07], [3.71, 4.61, 21.59], [1.36, 4.42, 21.63], [0.01, 2.06, 22.0], [2.44, 2.01, 20.59]], "largest_force_eV_per_A": 0.053}, "notes_on_the_results": {"warnings": ["The joined cell has rearranged, moving an atom of V in V₃Sb by 1.8 Å, and another search could end elsewhere."]}, "run_times": ["structure search with the learned potential PET-MAD and D3 (88 atoms): 230 s on 16 vCPUs (AMD EPYC).", "r²SCAN+rVV10 relaxation of a slab in our DFT code, 7 runs (40 to 88 atoms): 86 to 517 s each on 16 vCPUs (AMD EPYC, Intel Xeon).", "r²SCAN+rVV10 single point of a slab in our DFT code, 7 runs (40 to 88 atoms): 41 to 229 s each on 16 vCPUs (AMD EPYC, Intel Xeon)."]}